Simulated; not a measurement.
{"formula": "SrGa4S7", "space_group": "Pmn2_1", "property": "orbital make-up of the electronic states", "method": {"name": "r²SCAN, with Löwdin's projections of the states", "program": "our DFT code", "known_error": "In our tests on 61 crystals, our DFT code and VASP agreed within 0.05 eV on a centre and 1 point on a share nine times in ten, but another choice of orbitals often changes a share by 10 to 60% of itself, and typically moves a centre by 0.1 eV, or by 0.3 for an early metal's d and 0.7 for a metal's p."}, "notes": ["Our DFT code projects the states on free atoms' orbitals, made orthogonal by Löwdin's method, and our own script averages over energy, so counts and shares are approximate.", "A shell's centre is the mean energy of the middle 80% of its filled states, over all its element's atoms, and its marks are the means around their 10% and 90% points. Its count includes its share of the bonds, so a formally empty shell has one too.", "Energies are from the valence-band top, and states are counted down to −17 eV. A shell may have gaps between its marks, so its centre is a mean and needn't be a level. Weight in a distant band can pull a mark far out, and the centre too.", "The shares of the highest filled and the lowest empty state are means over any states that are degenerate with them. Those within 0.3 eV can differ, since a flatter band nearby can outweigh that state.", "The rest of the states lies in shells that aren't named, such as most elements' outer s, or in no orbital, as between the atoms. Most metals' empty p shells aren't projected on, so their neighbours' counts and shares take in part of that weight.", "The empty d shell of Sr is projected on for the shares, and not for the counts.", "The d shell of Sr is wide enough to take in part of the neighbours' states, so its weight in the filled states can be too high.", "The remaining notes are on the crystal's structure and ground state.", "The gap in r²SCAN is typically 20 to 30% too narrow, by our tests."], "values": {"filled_shells": {"Ga 4s": {"electrons_per_atom": 0.9, "centre_eV": -7.25, "lower_mark_eV": -13.1, "upper_mark_eV": -3.9}, "Ga 4p": {"electrons_per_atom": 1.7, "centre_eV": null, "lower_mark_eV": null, "upper_mark_eV": -1.5}, "S 3p": {"electrons_per_atom": 4.7, "centre_eV": -2.0, "lower_mark_eV": -5.1, "upper_mark_eV": -0.4}}, "shares_within_0.3_eV_of_the_valence_band_top_percent": {"S 3p": 93, "Sr 4d": 3, "Ga 4p": 2, "the rest": 3}, "shares_within_0.3_eV_of_the_conduction_band_bottom_percent": {"Ga 4s": 32, "S 3p": 21, "Ga 4p": 17, "Sr 4d": 16, "the rest": 15}, "shares_of_the_highest_filled_state_percent": {"S 3p": 93, "Sr 4d": 2, "Ga 4p": 1, "the rest": 3}, "shares_of_the_lowest_empty_state_percent": {"Ga 4s": 33, "S 3p": 20, "Sr 4d": 18, "Ga 4p": 12, "the rest": 16}}, "structure": {"cell": {"a": 14.914, "b": 6.259, "c": 5.973}, "sites": [["Sr", "2a", 0, 0.1143, 0], ["Ga", "4b", 0.1202, 0.6623, 0.3184], ["Ga", "4b", 0.2485, 0.179, 0.3318], ["S", "2a", 0, 0.8493, 0.4411], ["S", "4b", 0.1141, 0.3153, 0.4182], ["S", "4b", 0.1168, 0.7036, 0.9401], ["S", "4b", 0.2484, 0.1774, 0.941]], "relaxed_in": "r²SCAN", "starting_structure": "a calculated one from the Alexandria database"}, "ground_state": {"method": "r²SCAN", "program": "our DFT code", "energy_above_hull_meV_per_atom": 37, "magnetic_order": "none"}, "notes_on_the_results": {"notes": ["Part of Ga 4p lies far down, among the s bands, which pull its lower mark down to −12.6 eV, and can pull its centre too, which comes out at −5.78 eV, so neither is given as a value."]}, "run_times": {"this_property": ["Our DFT code, r²SCAN single point with density of states, 2 runs (24 atoms, 60 k-points, 360-point k-mesh for the density of states): 1.8 to 1.9 min each on 16 vCPUs (AMD EPYC).", "Of these, the runs added for the analysis of the shells (methods run: r²SCAN) used 29 vCPU-minutes.", "Of these, the runs added for the analysis of the band edges (methods run: r²SCAN) used 30 vCPU-minutes.", "A calculation may also rest on runs that weren't added for it."]}}